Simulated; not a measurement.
{"formula": "BaEuPBr", "space_group": "R3m", "property": "optical response and colour of a metal", "method": {"name": "r²SCAN+rVV10", "program": "dft", "known_error": "In our tests on 21 metals, its reflectance near 633 nm missed the measured one by 4 percentage points in the median, but by 19 to 28 in copper, TiN and AuAl₂, and in an earlier test by 38 in VN."}, "notes": ["The spectrum is that of independent particles, without local fields or spin–orbit coupling. The free electrons' damping isn't calculated, but taken as 0.1 eV. The transitions between bands are smeared by 0.1 eV, and their lifetimes, which would smooth peaks and dips, are left out.", "A reflectance is a flat surface's at normal incidence, and the colour is that of its mirror reflection in daylight. They and ε are means over polarisations. The film is free-standing and has that mean ε, and the sunlight is AM1.5G. The sphere is far smaller than the wavelength, and a value for a range is a mean over photon energy. The dip is the lowest clear local minimum from 390 to 750 nm, and its place is only rough.", "These are the figures of the magnetic order that is given, and can change much with that order. The plasma energy and colour can be far off if the moments are false. r²SCAN+rVV10 misplaces the f levels of Eu, so the transitions from or to them are unreliable.", "The lowest plasmon is taken as the first energy at which ε₁ rises through zero with an ε₂ under 2, or under 5 if that zero is sharp. The strongest peak of energy loss can lie far higher. Over 8 eV ε₁ often grazes zero, so the plasmon can be many eV wide, and another zero could have counted. Its energy hasn't been tested against measurement.", "The remaining notes are on the crystal's structure and ground state.", "r²SCAN can make the volume of a compound of divalent Eu 5% too small."], "caution": "The crystal's structure or ground state is in some doubt; see the notes after the results.", "values": {"unscreened_plasma_energy_of_free_electrons_eV": 0.61, "least_unscreened_plasma_energy_over_polarisations_eV": 0.54, "polarisation_of_plasmon_and_onset": "across c", "lowest_plasmon_eV": 11.65, "interband_onset_eV": null, "reflectance_percent": {"450 nm": 24, "550 nm": 21, "633 nm": 22, "650 nm": 22}, "permittivity_at_633_nm": {"ε1": 6.7, "ε2": 2.5}, "dip_in_reflectance": {"wavelength_nm": 400, "reflectance_percent": 20}, "interband_ε2": {"0.5 eV": 6.5, "0.75 eV": 3.7, "1 eV": 2.7, "1.25 eV": 1.3, "1.5 eV": 1.2, "2 eV": 2.6, "3 eV": 3.5, "5 eV": 4.7}, "colour_CIELAB": {"L*": 54, "a*": 0, "b*": -3, "C*": 3}, "sunlight_absorbed_by_an_opaque_piece_percent": 80, "daylight_through_a_10_nm_film_percent": 70, "width_of_hyperbolic_range_eV": 0.0, "absorption_of_a_small_sphere_in_water_um2_per_um3": {"400 to 700 nm": 8.3, "700 to 1350 nm": 2.8}, "mean_interband_ε2_from_800_to_2500_nm": 2.7}, "structure": {"cell": {"a": 4.468, "c": 22.509}, "sites": [["Ba", "3a", 0, 0, 0], ["Eu", "3a", 0, 0, 0.477], ["P", "3a", 0, 0, 0.746], ["Br", "3a", 0, 0, 0.2324]], "relaxed_in": "r²SCAN+rVV10", "starting_structure": "a calculated one from the Open Quantum Materials Database"}, "ground_state": {"method": "r²SCAN+rVV10", "program": "dft", "energy_above_hull_meV_per_atom": 23, "magnetic_order": "ferromagnetic", "kind_of_order_is_decided_in_this_method": false}, "notes_on_the_results": {"notes": ["The free electrons' plasma energy is 0.61 eV (0.6 across c and 0.5 along c). The plasmon is given for light polarised across c, where the crystal conducts best. That polarisation's ε₁ first rises through zero at 8.23 eV, but with an ε₂ of 2.6 that is too damped to count as a plasmon. With such a loss a zero counts only if its width is under a fifth of its energy, and this one's width is 3.34 eV. The lowest zero that is sharp, or has little loss, is the plasmon at 11.65 eV.", "Up to 8 eV, the mean ε₂ of the transitions between bands has local peaks of 4.3 at 2.8 eV, 5.3 at 3.9 eV and 5.6 at 6.5 eV. For light polarised across c, the ε₂ of the transitions between bands is already over 1 at 0.3 eV, the lowest energy that is looked at, so no onset is given. A clear window, in which it stays under 1 just above the plasmon, is looked for only where the plasmon lies under 5 eV.", "Between 0.5 and 5 eV, a small sphere of it in water absorbs with its most prominent peak at 4.08 eV, where its cross-section for each volume is 27 μm² per μm³ and ε is 1.7 + 5.6i for the polarisation that absorbs most. By 5 eV that cross-section has risen further, to 34. The sphere's plasmon needs ε₁ near −3.5 and a small ε₂.", "From 7.26 eV to 8 eV, the highest that is looked at, ε₁ is negative for one polarisation and positive for another. But to count as hyperbolic it has to be larger in size than ε₂ in both, and no such range is 0.05 eV wide. Within that stretch it comes nearest at 7.84 eV, where ε is −0.67 + 3.4i across c and 0.90 + 3.7i along c.", "The remaining notes are on the crystal's structure and ground state.", "The magnetic order is undecided, since the lowest states are too close to rank with confidence.", "r²SCAN puts europium's filled 4f states too high, which often closes a gap, and then makes its magnetic order unreliable. In that functional the crystal's electrons nearly fill whole bands, so the real one may well be a semiconductor.", "r²SCAN+rVV10 can choose the wrong magnetic order in a metal."]}, "run_times": {"this_property": ["r²SCAN+rVV10 single point with independent-particle optics (4 atoms, 2,048 k-points, 77 bands, k·p interpolation between the k-points, spin-polarised): 75 s on 16 vCPUs (Intel Xeon)."]}}